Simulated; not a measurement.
{"formula": "Ge", "space_group": "Fd-3m", "property": "point defect", "of": {"defect": "Be on Ge's site"}, "method": {"name": "DD-RSH-CAM supercell at one k-point, with the atoms relaxed from where r²SCAN left them after a search in PBEsol, and corrected for its size, with r²SCAN's changes of energy in a larger supercell of 128 atoms", "program": "VASP 6.6.1, with our DFT code for the band gap and the permittivities, and pydefect 0.10.1 for the correction", "known_error": "This sort of defect wasn't checked systematically, but donors' levels deeper than 0.1 eV were 0.4 eV from measured ones on average, and anion vacancies' 0.2 eV; those tests had no larger supercell and no relaxation in the hybrid. This method failed a later check on impurities in Ge, which was that check's only host with a gap under 1 eV. It missed 3 of 7 measured levels, and we allowed at most a fifth. With each missed one put at a band edge, it was off by 30% of the gap on average, and a guess of mid-gap by 38%. That leaves out 23 more, which it hadn't settled or hadn't been run for."}, "notes": ["Charges from 0 to −2 were calculated, in a supercell of 54 atoms whose images lie 12.0 Å apart. There, at one mean-value k-point, away from Γ, VASP relaxed eight defect structures with PBEsol, and then, with r²SCAN, the best at each charge that the defect held. A relaxation stops, often at its first step in the second functional, once it is predicted to gain under 4 meV more in the first or 8 meV in the second, and that gain is counted. One that runs out of steps may have up to 50 meV left. The size correction (after Kumagai and Oba) uses a static permittivity of 17.5. Across a direct gap of only 0.37 eV that permittivity may be too large, and so the correction too small.", "Only the nearest neighbours are listed, so longer bonds may be left out.", "A shallow level's depth isn't the hybrid's own, since the model takes its mass and permittivity from the study in r²SCAN."], "caution": "Some of these results are doubtful; see the notes after them.", "values": {"host_band_gap_eV": 0.69, "stable_charges": [0, -1, -2], "further_charges_may_be_stable": true, "transition_levels": [{"charges": "0/-1", "above_valence_band_eV": 0.01, "below_conduction_band_eV": 0.68, "kind": "shallow acceptor"}, {"charges": "-1/-2", "above_valence_band_eV": 0.05, "below_conduction_band_eV": 0.64, "kind": "shallow acceptor"}]}, "measured": ["Measured on Ge (Fd-3m): defect level above the valence band 0.06 eV (for Be, acceptor).", "Measured on Ge (Fd-3m): defect level above the valence band 24.5 meV, or 0.0245 eV (for Be, double acceptor, first level).", "Measured on Ge (Fd-3m): defect level above the valence band 0.02445 eV (for Be, double acceptor, neutral, substitutional).", "Measured on Ge (Fd-3m): defect level above the valence band 0.025 eV (for Be, acceptor).", "Measured on Ge (Fd-3m): defect level above the valence band 24.81 meV (for Be, acceptor).", "Measured on Ge (Fd-3m): defect level above the valence band 0.06 eV (for Be, double acceptor, (2-/-), substitutional).", "Measured on Ge (Fd-3m): defect level above the valence band 0.06 eV (for Be, substitutional, double acceptor (2-/-)).", "Measured on Ge (Fd-3m): defect level above the valence band 24.5 meV (for Be, double acceptor, first level)."], "structure": {"origin_choice": 2, "cell": {"a": 5.673}, "sites": [["Ge", "8a", 0.125, 0.125, 0.125]], "relaxed_in": "r²SCAN", "starting_structure": "a measured one from the Crystallography Open Database"}, "ground_state": {"method": "r²SCAN", "program": "our DFT code", "energy_above_hull_meV_per_atom": 0, "magnetic_order": "none"}, "notes_on_the_results": {"notes": ["VASP then relaxed the perfect cell and two of the defect's structures in DD-RSH-CAM, on the same lattice. The perfect cell's atoms hardly moved. The valence-band top is the perfect cell's highest level, moved by r²SCAN's step from its k-point to the true top, and the gap of 0.7 eV is DD-RSH-CAM's by our DFT code. DD-RSH-CAM's share of exact exchange falls from 100% at short range to 6% at long range, which is the inverse of the crystal's electronic permittivity, and is half way between at 0.4 Å.", "With r²SCAN, VASP also relaxed the states that are stable or nearly so in a larger supercell, of 128 atoms whose images lie 16.0 Å apart, and corrected them likewise. That changed their energies by +0.01 eV at −2. DD-RSH-CAM wasn't run in that cell, and its energies at those charges are given the same changes.", "As the Fermi level rises through the gap, the defect's charge goes from 0 to −1, then −2. (0/−1) is shallow: no deeper state of its hole was found, and a hydrogen-like model with a calculated band mass of 0.27 free-electron masses binds it by roughly 0.012 eV. (−1/−2) is shallow: no deeper state of its hole was found, and a hydrogen-like model with a calculated band mass of 0.27 free-electron masses binds it by roughly 0.048 eV. No positive state was found to be stable in the gap.", "Counting from the valence-band top, the study from r²SCAN's energies, in HSE06's gap of 0.8 eV, has (0/−1) shallow, about 0.012 eV from the valence-band top by a hydrogen-like model; (−1/−2) shallow, about 0.048 eV from the valence-band top by a hydrogen-like model.", "At a charge of −2, it has 4 Ge at 2.24 Å, where Ge had 4 Ge at 2.46 Å.", "In DD-RSH-CAM some of the charge is in a band at a charge of −1, so that state is left out.", "The defect's own relaxation in DD-RSH-CAM gained 0.00 eV at −2.", "No run was made at a positive charge, since the search stops where PBEsol shows no level of the defect's own for more holes, so such a state isn't ruled out.", "These further numbers aren't settled. A state at a charge of −1 isn't counted, since some of the charge is in a band. If it is counted, then by DD-RSH-CAM's own states, at −1 and −2, (−1/−2) lies 0.30 eV above the valence-band top. The energy of so spread a hole depends on the cell. At its one k-point, the perfect crystal's highest filled level lies 0.22 eV below the valence-band top, and the hole gains up to 0.10 eV by exchange with itself.", "The functionals r²SCAN, HSE06 and DD-RSH-CAM agree that this defect can turn negative (an acceptor level), and that it is stable at a charge of 0, −1 and −2. A level counts here however deep it is, and needn't dope the crystal. Further charges may be stable in each. Of the levels that can be compared, (−1/−2) differs most: r²SCAN, HSE06 and DD-RSH-CAM make it shallow by the same hydrogen-like model, and differ by 1% of the gap. These results aren't independent: each hybrid starts from r²SCAN's structures and spins and tries no other charge, and r²SCAN takes HSE06's band edges.", "Across a series of dopants on Ge's site in this crystal, r²SCAN, HSE06 and DD-RSH-CAM mostly agree on the trend of the levels that all three give as values. Among 17 dopants, 51 pairs of those levels have the same charges and lie at least 5% of the gap apart in some functional, and all three put 48 of these pairs in the same order. That leaves out any level that one of them doesn't settle, on which they may agree less. On whether a dopant can turn positive, negative, both or neither anywhere in the gap, they agree for 21 of the 24 whose stable charges all three give.", "The remaining notes are on the crystal's structure and ground state.", "In r²SCAN, a gap as narrow as this crystal's is often half the real one, or less."]}, "run_times": {"this_property": ["Our DFT code, r²SCAN DFPT permittivity and Born charges with their ground state (2 atoms, 9×9×9 k-mesh, further k-points of its own for the field's response): 17 s on 4 vCPUs (Intel Xeon).", "Our DFT code, RPA@r²SCAN dielectric matrix at one q-point with its ground state (2 atoms, 2×2×2 k-mesh, 410 empty bands, 150 eV screening cutoff): 4 s on 4 vCPUs (Intel Xeon).", "Our DFT code, DD-RSH-CAM single point (2 atoms, 7×7×7 k-mesh): 5 s on 16 vCPUs (AMD EPYC).", "Our DFT code, DD-RSH-CAM's screened stand-in single point with band energies (2 atoms, 7×7×7 k-mesh, bands at 3 k-points): 13 s on 16 vCPUs (AMD EPYC).", "Our DFT code, r²SCAN single point (2 atoms, 6×6×6 k-mesh): 4 s on 4 vCPUs (Intel Xeon).", "Our DFT code, HSE06 single point with band energies (2 atoms, 7×7×7 k-mesh, bands at 3 k-points): 10 s on 16 vCPUs (AMD EPYC).", "Our DFT code, r²SCAN single point with band energies (2 atoms, 7×7×7 k-mesh, bands at 4 k-points): 5 s on 4 vCPUs (Intel Xeon).", "Our DFT code, r²SCAN DFPT Γ-point phonons, permittivity and Born charges with their ground state (2 atoms, 9×9×9 k-mesh, further k-points of its own for the field's response): 20 s on 4 vCPUs (Intel Xeon).", "pydefect, finite-size charge corrections, 9 runs: 2 to 3 s each on 4 vCPUs (AMD EPYC), summing to 24 s.", "Its runs, timed or not, include those on the perfect crystal, and the semilocal search for the defect's structures."]}}